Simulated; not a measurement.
{"formula": "MgZrNi2Bi2", "space_group": "I-42d", "property": "band gap under pressure", "method": {"name": "r²SCAN, from cells of slightly less and more volume with the shape and atoms relaxed, at 0 K", "program": "dft", "known_error": "In our tests of r²SCAN on nine mostly stiff crystals without moments, the gap's dE/d ln V was on average 1.0 eV from the measured one and its dE/dP 7 meV per GPa, though a soft crystal's error per GPa can be many times that."}, "notes": ["The slopes leave out spin–orbit coupling, which can change them.", "The remaining notes are on the crystal's structure and ground state.", "Without spin–orbit coupling, the gap in r²SCAN of a compound of Pb, Bi or Po can be far wider than the real one, as it is in PbTe and Bi₂Te₃."], "caution": "Some of these results are doubtful; see the notes after them.", "values": {"gap_slope_with_pressure_meV_per_GPa": 1.9, "gap_slope_with_log_volume_eV": -0.18, "least_direct_gap_slope_with_log_volume_eV": 0.29, "hydrostatic_bulk_modulus_GPa": 97.7}, "structure": {"cell": {"a": 6.218, "c": 12.434}, "sites": [["Mg", "4a", 0, 0, 0], ["Zr", "4b", 0, 0, 0.5], ["Ni", "8d", 0.2651, 0.25, 0.125], ["Bi", "8c", 0, 0, 0.2447]], "relaxed_in": "r²SCAN", "starting_structure": "a calculated one from the Open Quantum Materials Database"}, "ground_state": {"method": "r²SCAN", "program": "dft", "energy_above_hull_meV_per_atom": 0, "band_gap_eV": 0.28, "band_gap_with_spin_orbit_eV": 0.28, "magnetic_order": "none"}, "notes_on_the_results": {"notes": ["With 1% less and more volume (steps of 0.01 in ln V), and the shape and atoms relaxed, the pressure changes by +1.00 and −0.95 GPa, which is a bulk modulus of 97.7 GPa. Each 1% of volume changes a by 0.33% and c by 0.34%.", "The r²SCAN gap changes by +2 meV when squeezed and by −2 meV when stretched, so dE/d ln V is −0.18 eV and dE/dP is 1.9 meV per GPa.", "The least direct gap changes by −3 meV when squeezed and by +3 meV when stretched, so its dE/d ln V is 0.29 eV and its dE/dP is −3.0 meV per GPa.", "A slope of under 1 eV in the volume is within the method's error, so even its sign is unsure."]}, "run_times": {"this_property": ["r²SCAN relaxation in a fixed cell, 5 runs (12 atoms, 144 k-points): from 13 s (3 steps) to 17 s (4 steps) on 16 vCPUs (AMD EPYC), summing to 73 s.", "r²SCAN single point with band energies, 3 runs (12 atoms, 5×5×5 k-mesh, bands at 63 k-points): 41 s each on 4 vCPUs (AMD EPYC), summing to 2.0 min.", "Together these used 28 vCPU-minutes."]}}